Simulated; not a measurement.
{"material": "amorphous Ge₃₆S₃₆Te₂₈", "family": "selector and phase-change alloys", "design": {"base": "Te", "second": "Ge", "second_percent": 36, "third": "S", "third_percent": 36, "fourth": null, "fourth_percent": 0}, "nominal_atomic_percent": {"Ge": 36.0, "S": 36.0, "Te": 28.0}, "method": "One cell of this glass, which learned potentials quenched from the melt and DFT then relaxed. One cell's values scatter about the glass's. The melts were cooled under a load, which was chosen to bring six trial glasses near their measured densities. So fast a quench leaves more disorder than a real glass has, and the composition may really crystallise or unmix. VASP then calculated the cells in r²SCAN+rVV10 at one k-point, without spin. A cell counts as relaxed if no force is over 0.15 eV/Å. A learned potential proposes how the ions follow a strain or a field, and directions in which it slides are pinned. That can leave one cell's modulus a fifth too high. The moduli are Voigt's averages, an upper bound. Neighbours are counted within 0.4 Å of the sum of their covalent radii but not across four-membered rings, and their means are over the atoms. The mean bond length averages each kind of bond's median. The formation energy is from the elements' crystals and molecules, whose runs had their own cutoff and k-meshes, with no correction. The electrons' responses are plain r²SCAN's. The spectrum is of independent electrons on a finer mesh, with the empty bands raised by HSE06's shift. Tauc's line is fitted where α is 100,000 to 400,000 per cm. The index is at 1550 nm, from that spectrum alone. The index leaves out the defects' absorption, below the Tauc gap or under 0.25 eV in r²SCAN. A nearly gapless cell's index can be a fifth from the others'.", "check_against_measurements": {"summary": "Against measurements on chalcogenide films and glasses, this method's mean error, and its root-mean-square error in a change, were: density 3% low and 4% (32 cases, and 1 with no value); Young's modulus 14% low and 20% (32 cases); index 7% high and 11% (18 cases); dielectric constant κ 4% high and 24% (8 cases, and 2 with no value); Tauc gap 22% low and 29% (27 cases). Over amorphous materials of all sorts, they were 1% high and 2% for 50 bond lengths, and 1% high and 13% for 53 coordination numbers. Between like materials the Tauc gap did no better than predicting no change. There were too few cases to judge dielectric constant κ. No formation energy or thermal conductivity was compared.", "properties": {"density": {"bar": "met", "least_change_taken_as_resolved": "10%"}, "Young's modulus": {"bar": "missed, with an error in a change of 20%, against a bar of 13% and 44% for predicting no change", "least_change_taken_as_resolved": "22%"}, "refractive index": {"bar": "missed, with an error in a change of 11%, against a bar of 3.5% and 22% for predicting no change", "least_change_taken_as_resolved": "13%"}, "mean bond length": {"bar": "missed, with an error in a change of 2.7% among films, against a bar of 2% and 22% for predicting no change", "least_change_taken_as_resolved": "4%"}, "mean coordination number": {"bar": "missed, with an error in a change of 13% (15% among films), against a bar of 10% and 69% for predicting no change", "least_change_taken_as_resolved": "17%"}}, "failed": {"Tauc gap, between like materials": "an error in a change of 29%, against a bar of 9% and 24% for predicting no change"}}, "atoms_in_the_cell": {"Ge": 36, "S": 36, "Te": 28}, "density_g_per_cm3": 4.144, "youngs_modulus_gpa": 22.943, "mean_coordination": 2.72, "mean_bond_length_angstrom": 2.422, "formation_energy_ev_per_atom": -0.129, "bulk_modulus_gpa": 17.354, "shear_modulus_gpa": 8.964, "failures": [], "structure_from_the_learned_potential": {"cubic_cell_side_angstrom": 14.273, "positions_angstrom": {"Ge": [[0.238, 0.097, 3.904], [3.634, 3.119, 11.249], [9.643, 3.796, 3.9], [11.506, 4.209, 11.058], [10.863, 9.983, 2.483], [12.558, 1.74, 3.412], [1.348, 8.667, 8.422], [5.06, 9.278, 10.424], [9.596, 12.98, 13.647], [10.125, 1.206, 11.897], [13.499, 6.763, 10.005], [2.651, 2.858, 0.329], [8.395, 10.916, 4.566], [4.651, 1.429, 13.994], [7.13, 13.438, 1.774], [7.841, 11.651, 8.205], [11.253, 9.681, 7.293], [1.302, 5.336, 3.029], [10.018, 3.724, 7.22], [11.068, 9.992, 13.296], [0.817, 6.707, 6.952], [4.684, 7.262, 6.458], [1.8, 12.4, 1.452], [3.012, 2.127, 7.315], [12.599, 7.643, 0.682], [0.463, 0.378, 7.357], [2.867, 0.018, 4.249], [4.672, 6.129, 2.702], [6.691, 3.835, 5.884], [4.993, 6.4, 13.17], [14.204, 9.522, 4.931], [11.955, 1.457, 9.035], [4.341, 13.36, 13.072], [1.149, 8.614, 2.233], [3.421, 10.314, 4.187], [12.248, 4.238, 1.971]], "S": [[8.264, 0.172, 12.577], [10.212, 3.326, 12.659], [14.003, 5.328, 8.382], [14.081, 12.711, 2.383], [2.53, 3.349, 2.464], [13.522, 5.564, 0.757], [2.157, 8.887, 5.28], [12.035, 8.089, 2.788], [10.331, 1.654, 3.98], [2.604, 14.219, 7.885], [3.303, 13.906, 2.036], [10.297, 5.145, 5.557], [6.582, 5.886, 6.709], [13.176, 3.861, 3.971], [5.561, 2.564, 12.256], [0.845, 2.512, 6.765], [10.709, 7.832, 13.746], [13.028, 2.735, 10.457], [12.973, 5.677, 11.884], [11.918, 11.037, 0.801], [7.437, 3.936, 3.741], [8.121, 2.581, 7.101], [2.816, 10.351, 1.978], [9.051, 10.874, 13.049], [9.872, 1.111, 9.682], [13.671, 13.49, 5.799], [6.064, 6.098, 0.789], [2.688, 6.811, 1.647], [11.758, 2.309, 7.018], [3.028, 12.201, 5.26], [13.402, 14.037, 9.068], [13.516, 7.382, 5.552], [12.421, 2.162, 1.173], [10.152, 4.893, 2.02], [1.043, 7.929, 10.522], [9.373, 13.304, 1.548]], "Te": [[4.698, 2.132, 5.295], [2.713, 5.365, 5.694], [11.371, 8.394, 9.887], [6.388, 13.606, 7.526], [7.709, 9.517, 6.702], [5.399, 8.544, 3.986], [9.967, 5.332, 9.278], [2.679, 4.991, 12.94], [5.923, 11.775, 0.158], [4.847, 13.402, 10.447], [12.591, 10.459, 11.253], [1.959, 12.16, 13.168], [7.155, 7.82, 9.967], [0.374, 8.789, 13.937], [3.5, 10.125, 8.523], [4.049, 8.809, 12.775], [1.97, 1.16, 11.248], [6.708, 11.337, 10.75], [8.332, 9.41, 2.443], [10.391, 11.995, 8.465], [6.514, 5.456, 11.268], [11.909, 13.841, 12.829], [6.374, 1.671, 1.589], [13.973, 10.556, 7.634], [0.504, 1.825, 13.558], [6.803, 12.983, 4.35], [10.984, 11.472, 4.621], [4.188, 3.884, 8.876]]}}, "structure_relaxed_by_dft": {"cubic_cell_side_angstrom": 14.328, "positions_angstrom": {"Ge": [[0.211, 0.116, 3.965], [3.631, 3.097, 11.265], [9.677, 3.846, 3.893], [11.542, 4.226, 11.071], [10.884, 10.124, 2.458], [12.608, 1.764, 3.433], [1.367, 8.636, 8.45], [5.155, 9.244, 10.531], [9.593, 13.004, 13.565], [10.127, 1.217, 11.872], [13.552, 6.739, 10.029], [2.655, 2.826, 0.339], [8.428, 11.089, 4.569], [4.636, 1.391, 14.018], [7.16, 13.439, 1.735], [7.977, 11.902, 8.164], [11.284, 9.728, 7.345], [1.347, 5.365, 3.03], [10.122, 3.759, 7.203], [11.081, 10.019, 13.324], [0.771, 6.722, 6.963], [4.702, 7.257, 6.376], [1.701, 12.446, 1.537], [3.054, 2.139, 7.334], [12.612, 7.724, 0.729], [0.491, 0.398, 7.397], [2.855, 0.056, 4.302], [4.732, 6.197, 2.725], [6.752, 3.856, 5.916], [5.052, 6.296, 13.221], [14.27, 9.629, 5.038], [12.018, 1.475, 9.025], [4.272, 13.319, 13.277], [1.132, 8.583, 2.331], [3.419, 10.405, 4.245], [12.316, 4.286, 1.986]], "S": [[8.253, 0.154, 12.504], [10.215, 3.338, 12.651], [14.03, 5.308, 8.388], [14.054, 12.747, 2.49], [2.564, 3.367, 2.47], [13.561, 5.658, 0.777], [2.185, 8.963, 5.37], [12.086, 8.237, 2.834], [10.352, 1.707, 3.968], [2.642, 14.298, 7.922], [3.247, 13.934, 2.098], [10.365, 5.2, 5.543], [6.573, 5.897, 6.784], [13.237, 3.886, 3.992], [5.55, 2.489, 12.245], [0.887, 2.519, 6.756], [10.697, 7.879, 13.873], [13.074, 2.745, 10.489], [12.994, 5.701, 11.935], [11.951, 11.135, 0.727], [7.459, 3.951, 3.759], [8.214, 2.615, 7.108], [2.716, 10.402, 2.066], [9.081, 10.899, 12.915], [9.912, 1.169, 9.643], [13.721, 13.545, 5.879], [6.076, 5.922, 0.798], [2.758, 6.846, 1.628], [11.844, 2.314, 6.993], [3.137, 12.298, 5.341], [13.487, 14.121, 9.121], [13.526, 7.461, 5.601], [12.475, 2.203, 1.183], [10.213, 4.964, 2.029], [1.075, 7.874, 10.546], [9.396, 13.329, 1.416]], "Te": [[4.761, 2.148, 5.301], [2.655, 5.337, 5.701], [11.422, 8.371, 9.902], [6.669, 13.896, 7.558], [7.802, 9.695, 6.744], [5.458, 8.743, 3.962], [10.053, 5.372, 9.257], [2.71, 4.962, 12.975], [5.874, 11.723, 0.25], [4.418, 13.159, 10.652], [12.744, 10.326, 11.367], [1.888, 12.198, 13.312], [7.318, 7.846, 10.25], [0.369, 8.878, 14.093], [3.686, 9.841, 8.437], [4.104, 8.697, 12.842], [1.951, 1.142, 11.286], [6.602, 11.431, 10.705], [8.347, 9.51, 2.464], [10.493, 11.994, 8.661], [6.55, 5.409, 11.258], [11.9, 13.898, 12.769], [6.4, 1.613, 1.52], [14.039, 10.565, 7.714], [0.493, 1.842, 13.601], [6.942, 13.233, 4.335], [11.019, 11.638, 4.581], [4.221, 3.918, 8.911]]}}, "run_times": ["melt and quench on a learned NEP in LAMMPS, and an anneal on PET-MAD-S 1.6, 6 runs (100 atoms): 1,160 to 1,231 s each on 4 vCPUs (AMD EPYC).", "r²SCAN+rVV10 relaxation in VASP, 6 runs (100 atoms): 561 to 2,562 s each on 16 vCPUs (AMD EPYC).", "r²SCAN response to a field in VASP, 4 runs (100 atoms): 1,311 to 2,131 s each on 16 vCPUs (AMD EPYC, Intel Xeon).", "r²SCAN+rVV10 force constants in VASP, 4 runs (100 atoms): 567 to 896 s each on 16 vCPUs (AMD EPYC, Intel Xeon).", "r²SCAN+rVV10 elastic constants in VASP, 6 runs (100 atoms): 937 to 2,068 s each on 16 vCPUs (AMD EPYC).", "HSE06 levels in VASP, 4 runs (100 atoms): 150 to 265 s each on 16 vCPUs (AMD EPYC, Intel Xeon).", "r²SCAN optical spectrum in VASP, 4 runs (100 atoms): 489 to 1,478 s each on 16 vCPUs (AMD EPYC)."]}